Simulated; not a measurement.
{"formula": "Pd3AuSn", "space_group": "Cmcm", "property": "Mössbauer parameters", "of": {"nucleus": "119Sn"}, "method": {"name": "r²SCAN", "program": "dft", "known_error": "In our tests its isomer shifts missed 27 measured ones by 0.12 mm/s on average, and its splittings were typically a quarter off, and too large for tin(II)."}, "notes": ["The parameters are for atoms at rest. Velocities are for the γ ray of 23.87 keV. The splitting has the sign of eQVzz, for the excited level's tabulated quadrupole moment Q of −132 mb (Stone, IAEA, INDC(NDS)-0833, 2021).", "The isomer shift is against CaSnO₃ or SnO₂, from the density at the nucleus by a straight line that is fitted to the measured shifts of 27 sites. How well it ranks similar crystals hasn't been tested.", "Spin–orbit coupling is left out, which can move the gradients at and beside Au and Sn. In our tests it moved some heavy elements' by next to nothing, and Bi's in Bi₂Se₃ by over half."], "structure": {"cell": {"a": 4.569, "b": 12.863, "c": 5.733}, "sites": [["Pd", "4c", 0, 0.0018, 0.25], ["Pd", "8f", 0, 0.188, 0.5023], ["Au", "4c", 0, 0.382, 0.25], ["Sn", "4c", 0, 0.6218, 0.25]], "relaxed_in": "r²SCAN", "starting_structure": "a calculated one from the Alexandria database"}, "values": {"sites": {"Sn": {"isomer_shift_mm_per_s": 1.72, "quadrupole_splitting_mm_per_s": 0.83, "Vzz_1e21_V_per_m2": -9.45, "asymmetry": 0.62, "Vzz_axis": "along a"}}}, "ground_state": {"method": "r²SCAN", "program": "dft", "energy_above_hull_meV_per_atom": 92, "magnetic_order": "none"}, "notes_on_the_results": {"notes": ["By Löwdin's projections, Sn's valence shell holds 1.45 s and 2.62 p electrons, of which the p orbital along the axis of Vzz holds 0.92 electrons, and the two across it 0.85 each on average. These counts move charge from anions to cations, so they compare only between sites with like neighbours, and to about 0.03 electron. In our tests an imbalance of under 0.2 electron followed the gradient poorly. In a few test crystals an s electron was worth about +3.6 mm/s of shift, and a p electron −0.4."]}, "run_times": {"this_property": ["r²SCAN single point with electric field gradients, 2 runs (10 atoms): 10 s (1,200 k-points) and 15 s (2,352 k-points) on 16 vCPUs (AMD EPYC).", "r²SCAN single point (10 atoms, 540 k-points): 26 s on 4 vCPUs (AMD EPYC).", "Together these used 8.4 vCPU-minutes."]}}